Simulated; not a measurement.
{"material": "amorphous B₂O₃ on InGaAs₂", "family": "amorphous insulators on silicon, germanium and other cubic channels", "design": {"channel": "InGaAs2", "host": "B", "guest": null, "share": 0.4, "nitrogen": 0}, "what": "one periodic stack of amorphous B₂O₃ and InGaAs₂(001), with two interfaces", "formula": "Ga24In24As40B72O120", "method": "A stack is periodic, with two abrupt interfaces on InGaAs₂(001), and has no native oxide, interlayer, hydrogen or fixed charge. Both of the channel's faces end in Ga and In. The insulator has just enough extra anions to take the electrons of the faces' cut bonds. The channel is an unstrained, ordered cell of eight atoms, and not a random alloy. The insulator was melted and quenched between the faces by the learned potential PET-MAD, with every mass set to 25 u, under restraints that keep the channel whole, its back bonds free of anions, the anions apart and the film unpolarised. Then r²SCAN relaxed it for up to about eight steps at one k-point, with the channel's inner planes held, and lined up the two sides by the potentials at their atoms. The insulator's edges are medians over 6 cells of the glass alone, which PET-MAD quenched and r²SCAN relaxed. They are from PBE0 with 1/ε∞ of exact exchange, in one snapshot of PET-MAD's zero-point and 300 K vibrations. The channel's edges are HSE06's at r²SCAN's lattice, with the valence edge raised as spin–orbit coupling raises r²SCAN's. The code is our DFT code, but for the channel's lattice and spin–orbit shift and the glass's ε∞, which are VASP's.", "check_against_measurements": {"summary": "This method failed its check, against internal photoemission from one group on 12 channels and photoemission from seven groups on silicon. Between channels, a change in the insulator's conduction edge over the channel's valence edge was 0.68 eV off (root mean square), where 0.5 was allowed and predicting no change gives 0.70. A change of insulator was 0.69 eV off for electrons, against 0.64, and 0.87 for holes, against 0.92. Without silica, both were about twice as far off as predicting no change. Against internal photoemission, the conduction edges of insulators other than silica lay 0.5 eV too low on silicon, on average, and 0.5 eV too high on germanium. Barriers for holes were 0.7 eV too high on average, and Al₂O₃'s and HfO₂'s on silicon 0.9 to 2.3 eV too high. Nine of the alloy channels weren't compared, SiGe among them. The channel's gap, which the barrier for electrons subtracts, is unchecked, as are the density, the permittivity and the bonds.", "properties": {}}, "caveats": ["The potential feels no long-range field, and it sets where the ions near the interface end up, and so the interface's dipole. Melting eight pairs again in r²SCAN moved their mean barriers by up to 0.7 eV, and the standard errors leave that out.", "A stack has a gap if r²SCAN gives it over 0.3 eV at its one k-point. The others are averaged in, and the mean is unsound if they are the majority.", "By our own rule, a cell is partly crystallised if its cations' strongest Bragg peak is over half a perfect crystal's. Glassy ones have 0.15 to 0.4 of it, and some lie between.", "The hybrid's gaps of these glasses can miss those of real films by about 2 eV either way. Silica's is 9.9 eV against a measured 8.9 (Afanas'ev and Stesmans, 2000)."], "this_stack": {"electron_barrier_ev": 4.934, "hole_barrier_ev": 4.929, "r2scan_gap_at_one_k_point_ev": 1.583}, "mean_of_all_stacks": {"electron_barrier_ev": 5.059, "hole_barrier_ev": 4.804, "percent_with_a_gap": 100.0}, "partly_crystallised": false, "strongest_bragg_peak_of_the_cations": 0.123, "mean_atom_of_the_channel_faces": {"bonds_to_insulator_anions": 2.25, "bonds_to_insulator_cations": 0.0, "bonds_along_the_face": 0.0, "share_with_under_four_bonds": 0.0}, "largest_force_left_ev_angstrom": 0.067, "quench_ps": 13.8, "structure_from_learned_potential": {"lattice_angstrom": [[11.782, 0.0, 0.0], [0.0, 11.782, 0.0], [0.0, 0.0, 34.654]], "sites_fractional": [["Ga", 0.0054, 0.0033, 0.413], ["In", 0.2237, 0.2431, 0.4292], ["Ga", 0.0198, 0.5504, 0.4221], ["In", 0.2511, 0.7265, 0.42], ["Ga", 0.4686, 0.9921, 0.4246], ["In", 0.7577, 0.2535, 0.4172], ["Ga", 0.4787, 0.4769, 0.4263], ["In", 0.782, 0.7911, 0.4257], ["As", 0.1055, 0.3807, 0.3861], ["As", 0.374, 0.1328, 0.3839], ["As", 0.1246, 0.87, 0.3794], ["As", 0.3894, 0.6119, 0.3792], ["As", 0.6132, 0.38, 0.3822], ["As", 0.886, 0.1265, 0.3755], ["As", 0.6101, 0.876, 0.3856], ["As", 0.8848, 0.6449, 0.3797], ["Ga", 0.0039, 0.2552, 0.3387], ["In", 0.2541, 0.0038, 0.3391], ["Ga", 0.0042, 0.7554, 0.3372], ["In", 0.245, 0.4929, 0.3399], ["Ga", 0.4989, 0.2501, 0.341], ["In", 0.7429, 0.9953, 0.3394], ["Ga", 0.504, 0.7467, 0.3405], ["In", 0.7508, 0.5047, 0.3406], ["As", 0.1151, 0.125, 0.2975], ["As", 0.385, 0.375, 0.2975], ["As", 0.1151, 0.625, 0.2975], ["As", 0.385, 0.875, 0.2975], ["As", 0.6151, 0.125, 0.2975], ["As", 0.885, 0.375, 0.2975], ["As", 0.6151, 0.625, 0.2975], ["As", 0.885, 0.875, 0.2975], ["Ga", 0.0, 0.0, 0.255], ["In", 0.25, 0.25, 0.255], ["Ga", 0.0, 0.5, 0.255], ["In", 0.25, 0.75, 0.255], ["Ga", 0.5, 0.0, 0.255], ["In", 0.75, 0.25, 0.255], ["Ga", 0.5, 0.5, 0.255], ["In", 0.75, 0.75, 0.255], ["As", 0.1151, 0.375, 0.2125], ["As", 0.385, 0.125, 0.2125], ["As", 0.1151, 0.875, 0.2125], ["As", 0.385, 0.625, 0.2125], ["As", 0.6151, 0.375, 0.2125], ["As", 0.885, 0.125, 0.2125], ["As", 0.6151, 0.875, 0.2125], ["As", 0.885, 0.625, 0.2125], ["Ga", 0.0, 0.25, 0.17], ["In", 0.25, 0.0, 0.17], ["Ga", 0.0, 0.75, 0.17], ["In", 0.25, 0.5, 0.17], ["Ga", 0.5, 0.25, 0.17], ["In", 0.75, 0.0, 0.17], ["Ga", 0.5, 0.75, 0.17], ["In", 0.75, 0.5, 0.17], ["As", 0.1151, 0.125, 0.1275], ["As", 0.385, 0.375, 0.1275], ["As", 0.1151, 0.625, 0.1275], ["As", 0.385, 0.875, 0.1275], ["As", 0.6151, 0.125, 0.1275], ["As", 0.885, 0.375, 0.1275], ["As", 0.6151, 0.625, 0.1275], ["As", 0.885, 0.875, 0.1275], ["Ga", 0.9945, 0.0039, 0.082], ["In", 0.2483, 0.2477, 0.0848], ["Ga", 0.9926, 0.5023, 0.0859], ["In", 0.2501, 0.7498, 0.085], ["Ga", 0.4956, 0.0044, 0.0879], ["In", 0.7466, 0.2562, 0.0839], ["Ga", 0.4937, 0.5049, 0.0865], ["In", 0.7562, 0.7464, 0.0847], ["As", 0.0982, 0.3669, 0.046], ["As", 0.3873, 0.1236, 0.0416], ["As", 0.1111, 0.8671, 0.0394], ["As", 0.3982, 0.6384, 0.0436], ["As", 0.6104, 0.3873, 0.0438], ["As", 0.8759, 0.1342, 0.039], ["As", 0.6148, 0.8827, 0.0507], ["As", 0.8833, 0.6185, 0.0393], ["Ga", 0.9877, 0.2594, 0.9958], ["In", 0.2739, 0.9715, 0.0033], ["Ga", 0.0162, 0.7216, 0.996], ["In", 0.2416, 0.5087, 0.0222], ["Ga", 0.503, 0.2602, 0.0025], ["In", 0.7278, 0.0067, 0.0017], ["Ga", 0.5398, 0.7861, 0.9942], ["In", 0.709, 0.5367, 0.9976], ["O", 0.7959, 0.8492, 0.9195], ["B", 0.5429, 0.566, 0.7185], ["O", 0.8801, 0.1806, 0.6019], ["O", 0.3539, 0.887, 0.4418], ["O", 0.4373, 0.4331, 0.8498], ["O", 0.5954, 0.519, 0.5517], ["B", 0.3932, 0.2842, 0.4782], ["B", 0.6468, 0.5377, 0.8343], ["O", 0.745, 0.2001, 0.6507], ["O", 0.5098, 0.4552, 0.7215], ["B", 0.801, 0.3779, 0.5339], ["O", 0.9125, 0.921, 0.4494], ["O", 0.7188, 0.0684, 0.4967], ["B", 0.7094, 0.8679, 0.7369], ["O", 0.048, 0.0412, 0.7136], ["O", 0.1349, 0.6185, 0.9792], ["O", 0.6479, 0.7119, 0.5651], ["O", 0.9535, 0.7571, 0.95], ["B", 0.5852, 0.1344, 0.9374], ["B", 0.8703, 0.8378, 0.9509], ["O", 0.5545, 0.153, 0.6624], ["B", 0.0093, 0.9789, 0.8186], ["O", 0.2529, 0.584, 0.633], ["B", 0.5055, 0.1893, 0.5297], ["O", 0.3614, 0.1429, 0.6423], ["O", 0.1043, 0.1661, 0.9775], ["O", 0.8151, 0.83, 0.7269], ["O", 0.7498, 0.4366, 0.9529], ["O", 0.1183, 0.5948, 0.76], ["B", 0.6093, 0.8669, 0.8635], ["O", 0.4859, 0.6483, 0.7372], ["O", 0.9382, 0.8703, 0.5165], ["O", 0.6267, 0.7882, 0.7396], ["B", 0.7181, 0.467, 0.771], ["B", 0.5155, 0.7608, 0.7392], ["B", 0.8455, 0.4468, 0.4709], ["O", 0.3803, 0.6898, 0.93], ["B", 0.3134, 0.901, 0.5426], ["O", 0.5431, 0.2457, 0.7694], ["O", 0.7675, 0.5012, 0.7373], ["B", 0.9505, 0.4203, 0.6207], ["B", 0.4656, 0.647, 0.488], ["O", 0.2061, 0.8558, 0.5417], ["B", 0.3493, 0.7957, 0.9418], ["O", 0.8576, 0.905, 0.9819], ["B", 0.5832, 0.6324, 0.5473], ["B", 0.4742, 0.1194, 0.6369], ["O", 0.8656, 0.4154, 0.8982], ["B", 0.8768, 0.6475, 0.4891], ["O", 0.928, 0.9036, 0.8075], ["O", 0.5015, 0.0614, 0.6042], ["B", 0.3152, 0.6366, 0.9016], ["B", 0.7608, 0.0691, 0.7482], ["O", 0.2583, 0.9166, 0.7608], ["O", 0.5012, 0.1898, 0.9175], ["O", 0.7902, 0.7091, 0.4769], ["O", 0.5434, 0.0036, 0.4706], ["B", 0.2957, 0.1528, 0.6745], ["O", 0.9136, 0.7029, 0.805], ["B", 0.3948, 0.3575, 0.8752], ["B", 0.6592, 0.2537, 0.7714], ["O", 0.7887, 0.8175, 0.593], ["O", 0.6464, 0.0488, 0.92], ["O", 0.9104, 0.8011, 0.8655], ["B", 0.4642, 0.1701, 0.7818], ["B", 0.1093, 0.4205, 0.5722], ["O", 0.7747, 0.4439, 0.5026], ["O", 0.0384, 0.774, 0.5667], ["O", 0.3548, 0.9562, 0.5739], ["O", 0.3933, 0.3631, 0.448], ["B", 0.1598, 0.8962, 0.7806], ["B", 0.1516, 0.7959, 0.5701], ["O", 0.3532, 0.3941, 0.9098], ["O", 0.0517, 0.1172, 0.9122], ["O", 0.2137, 0.7522, 0.5993], ["B", 0.4259, 0.0476, 0.5743], ["O", 0.1189, 0.7873, 0.7843], ["O", 0.1486, 0.9192, 0.6712], ["O", 0.1282, 0.6307, 0.4448], ["O", 0.9216, 0.5325, 0.6184], ["B", 0.1649, 0.6988, 0.7631], ["O", 0.4974, 0.0752, 0.8014], ["O", 0.6043, 0.9122, 0.9662], ["O", 0.7354, 0.3783, 0.5662], ["O", 0.3788, 0.8925, 0.5104], ["O", 0.9114, 0.5462, 0.4677], ["B", 0.3192, 0.8235, 0.7482], ["B", 0.0897, 0.8196, 0.6759], ["O", 0.2055, 0.6086, 0.9121], ["O", 0.688, 0.9785, 0.7464], ["O", 0.8793, 0.3482, 0.6401], ["B", 0.2893, 0.2129, 0.7436], ["O", 0.047, 0.3835, 0.6031], ["O", 0.9929, 0.8135, 0.6972], ["O", 0.828, 0.5651, 0.6772], ["O", 0.5769, 0.3952, 0.6057], ["B", 0.9712, 0.7732, 0.5344], ["O", 0.9836, 0.2237, 0.7386], ["O", 0.3581, 0.6115, 0.8667], ["B", 0.3717, 0.8361, 0.4769], ["B", 0.8376, 0.0748, 0.5929], ["O", 0.5479, 0.9091, 0.8334], ["O", 0.4555, 0.0548, 0.8687], ["O", 0.747, 0.6297, 0.6175], ["O", 0.251, 0.4722, 0.9607], ["O", 0.1814, 0.2488, 0.748], ["B", 0.7016, 0.1007, 0.5342], ["O", 0.8621, 0.3679, 0.4445], ["B", 0.6352, 0.434, 0.5741], ["O", 0.9412, 0.6679, 0.5209], ["O", 0.1482, 0.9631, 0.8826], ["O", 0.6042, 0.6589, 0.9785], ["O", 0.9307, 0.3397, 0.9569], ["B", 0.4506, 0.1621, 0.8829], ["O", 0.4199, 0.1256, 0.5451], ["B", 0.0757, 0.2935, 0.7449], ["B", 0.8293, 0.8807, 0.623], ["O", 0.3758, 0.7172, 0.4738], ["O", 0.9699, 0.0558, 0.4975], ["O", 0.3931, 0.2457, 0.8643], ["O", 0.6029, 0.162, 0.9753], ["O", 0.6147, 0.1732, 0.543], ["B", 0.5302, 0.3891, 0.6894], ["O", 0.6348, 0.5901, 0.6947], ["B", 0.339, 0.3975, 0.9484], ["O", 0.966, 0.5099, 0.7965], ["O", 0.6259, 0.3241, 0.6874], ["O", 0.4864, 0.2713, 0.5024], ["B", 0.808, 0.8232, 0.8815], ["B", 0.4489, 0.549, 0.8537], ["O", 0.8688, 0.988, 0.617], ["O", 0.6532, 0.1273, 0.4344], ["B", 0.73, 0.7172, 0.5926], ["B", 0.2095, 0.9438, 0.9147], ["B", 0.0326, 0.135, 0.4786], ["B", 0.4965, 0.0137, 0.8338], ["B", 0.8312, 0.5781, 0.6384], ["O", 0.2667, 0.72, 0.7448], ["O", 0.5685, 0.8682, 0.9007], ["O", 0.1088, 0.9858, 0.7987], ["O", 0.0472, 0.2414, 0.4927], ["O", 0.7059, 0.3561, 0.7799], ["B", 0.9674, 0.1133, 0.7281], ["O", 0.2747, 0.8513, 0.9178], ["O", 0.8641, 0.0613, 0.7309], ["B", 0.836, 0.2446, 0.6309], ["B", 0.114, 0.1077, 0.9453], ["O", 0.6876, 0.5483, 0.7976], ["B", 0.0642, 0.0457, 0.881], ["O", 0.1326, 0.72, 0.6616], ["O", 0.9947, 0.0495, 0.8503], ["B", 0.4733, 0.4241, 0.6214], ["O", 0.2064, 0.4812, 0.5756], ["O", 0.3517, 0.1892, 0.7755], ["O", 0.2012, 0.0205, 0.9457], ["B", 0.8791, 0.8311, 0.6945], ["B", 0.915, 0.8005, 0.8255], ["O", 0.7003, 0.4782, 0.863], ["O", 0.5161, 0.5682, 0.4664], ["B", 0.1905, 0.5704, 0.9487], ["O", 0.8771, 0.566, 0.8539], ["B", 0.2818, 0.5115, 0.6039], ["B", 0.1269, 0.0264, 0.6859], ["B", 0.815, 0.4834, 0.8719], ["O", 0.5001, 0.6755, 0.5239], ["B", 0.8465, 0.3966, 0.9374], ["B", 0.742, 0.5532, 0.7034], ["O", 0.3014, 0.2164, 0.4803], ["B", 0.0472, 0.506, 0.7682], ["O", 0.7162, 0.8273, 0.8565], ["O", 0.4547, 0.4015, 0.6594], ["O", 0.3893, 0.469, 0.5994], ["O", 0.1865, 0.116, 0.6718], ["B", 0.1971, 0.686, 0.6314], ["B", 0.612, 0.9372, 0.9282], ["B", 0.0052, 0.3107, 0.5212], ["O", 0.0602, 0.4073, 0.7482], ["O", 0.3939, 0.3439, 0.9766], ["O", 0.4314, 0.8406, 0.7409], ["O", 0.3867, 0.8411, 0.9759], ["O", 0.8937, 0.3077, 0.532], ["O", 0.7726, 0.0574, 0.5613], ["B", 0.6424, 0.2276, 0.6656], ["O", 0.0862, 0.1088, 0.4441], ["O", 0.8261, 0.8373, 0.6593], ["B", 0.9182, 0.5936, 0.8185], ["O", 0.0807, 0.3872, 0.5356], ["B", 0.638, 0.0689, 0.4674], ["B", 0.9376, 0.9471, 0.4879], ["O", 0.5475, 0.5966, 0.8428], ["O", 0.7309, 0.1651, 0.7671], ["O", 0.339, 0.1963, 0.7079]]}, "structure_after_r2scan": {"lattice_angstrom": [[11.782, 0.0, 0.0], [0.0, 11.782, 0.0], [0.0, 0.0, 34.654]], "sites_fractional": [["Ga", 0.0013, 0.0064, 0.4143], ["In", 0.2233, 0.241, 0.4302], ["Ga", 0.0221, 0.5501, 0.4221], ["In", 0.2489, 0.7335, 0.4207], ["Ga", 0.468, 0.9816, 0.4232], ["In", 0.75, 0.2494, 0.4215], ["Ga", 0.4798, 0.4869, 0.4269], ["In", 0.778, 0.7872, 0.4264], ["As", 0.1044, 0.3787, 0.3871], ["As", 0.3759, 0.1315, 0.3851], ["As", 0.1204, 0.8734, 0.3802], ["As", 0.3877, 0.6175, 0.3799], ["As", 0.6122, 0.3795, 0.3842], ["As", 0.8807, 0.1294, 0.3773], ["As", 0.6094, 0.8695, 0.384], ["As", 0.8851, 0.6439, 0.38], ["Ga", 0.0019, 0.2545, 0.3393], ["In", 0.2541, 0.0044, 0.3397], ["Ga", 0.0036, 0.7554, 0.3374], ["In", 0.2451, 0.4927, 0.341], ["Ga", 0.4991, 0.2505, 0.3415], ["In", 0.7429, 0.9946, 0.3397], ["Ga", 0.5014, 0.7452, 0.3393], ["In", 0.7499, 0.5023, 0.3414], ["As", 0.1151, 0.125, 0.2975], ["As", 0.385, 0.375, 0.2975], ["As", 0.1151, 0.625, 0.2975], ["As", 0.385, 0.875, 0.2975], ["As", 0.6151, 0.125, 0.2975], ["As", 0.885, 0.375, 0.2975], ["As", 0.6151, 0.625, 0.2975], ["As", 0.885, 0.875, 0.2975], ["Ga", 0.0, 0.0, 0.255], ["In", 0.25, 0.25, 0.255], ["Ga", 0.0, 0.5, 0.255], ["In", 0.25, 0.75, 0.255], ["Ga", 0.5, 0.0, 0.255], ["In", 0.75, 0.25, 0.255], ["Ga", 0.5, 0.5, 0.255], ["In", 0.75, 0.75, 0.255], ["As", 0.1151, 0.375, 0.2125], ["As", 0.385, 0.125, 0.2125], ["As", 0.1151, 0.875, 0.2125], ["As", 0.385, 0.625, 0.2125], ["As", 0.6151, 0.375, 0.2125], ["As", 0.885, 0.125, 0.2125], ["As", 0.6151, 0.875, 0.2125], ["As", 0.885, 0.625, 0.2125], ["Ga", 0.0, 0.25, 0.17], ["In", 0.25, 0.0, 0.17], ["Ga", 0.0, 0.75, 0.17], ["In", 0.25, 0.5, 0.17], ["Ga", 0.5, 0.25, 0.17], ["In", 0.75, 0.0, 0.17], ["Ga", 0.5, 0.75, 0.17], ["In", 0.75, 0.5, 0.17], ["As", 0.1151, 0.125, 0.1275], ["As", 0.385, 0.375, 0.1275], ["As", 0.1151, 0.625, 0.1275], ["As", 0.385, 0.875, 0.1275], ["As", 0.6151, 0.125, 0.1275], ["As", 0.885, 0.375, 0.1275], ["As", 0.6151, 0.625, 0.1275], ["As", 0.885, 0.875, 0.1275], ["Ga", 0.9978, 0.0007, 0.0823], ["In", 0.2521, 0.2454, 0.0852], ["Ga", 0.9962, 0.4996, 0.0853], ["In", 0.2541, 0.7459, 0.0847], ["Ga", 0.5001, 0.0005, 0.0875], ["In", 0.751, 0.2516, 0.0842], ["Ga", 0.4963, 0.503, 0.0861], ["In", 0.7614, 0.7414, 0.0843], ["As", 0.1043, 0.3639, 0.0454], ["As", 0.3935, 0.1234, 0.0419], ["As", 0.1156, 0.864, 0.0389], ["As", 0.4033, 0.6365, 0.0425], ["As", 0.6184, 0.3868, 0.0442], ["As", 0.8814, 0.1285, 0.0393], ["As", 0.6211, 0.8789, 0.0501], ["As", 0.8913, 0.617, 0.0375], ["Ga", 0.9964, 0.2515, 0.997], ["In", 0.2782, 0.9723, 0.0048], ["Ga", 0.0282, 0.7194, 0.9938], ["In", 0.2465, 0.506, 0.0207], ["Ga", 0.5132, 0.2569, 0.004], ["In", 0.7376, 0.9998, 0.0007], ["Ga", 0.55, 0.7818, 0.9935], ["In", 0.7182, 0.5312, 0.9963], ["O", 0.819, 0.8547, 0.9147], ["B", 0.564, 0.5835, 0.722], ["O", 0.8804, 0.1811, 0.6061], ["O", 0.3449, 0.8897, 0.4443], ["O", 0.5016, 0.461, 0.8559], ["O", 0.6076, 0.5223, 0.5528], ["B", 0.3992, 0.295, 0.4752], ["B", 0.6931, 0.5775, 0.84], ["O", 0.7303, 0.2093, 0.6484], ["O", 0.5217, 0.4763, 0.7245], ["B", 0.8105, 0.3797, 0.5381], ["O", 0.9072, 0.9212, 0.4496], ["O", 0.7155, 0.0284, 0.5009], ["B", 0.7398, 0.8954, 0.7419], ["O", 0.9951, 0.0681, 0.6941], ["O", 0.1507, 0.6186, 0.9757], ["O", 0.6141, 0.7104, 0.5785], ["O", 0.9702, 0.7582, 0.9474], ["B", 0.6113, 0.1372, 0.9402], ["B", 0.8868, 0.8391, 0.9476], ["O", 0.5372, 0.1786, 0.6631], ["B", 0.0302, 0.9538, 0.8175], ["O", 0.2795, 0.6174, 0.6305], ["B", 0.5287, 0.2032, 0.5213], ["O", 0.3472, 0.1315, 0.6478], ["O", 0.1039, 0.1501, 0.9771], ["O", 0.8487, 0.8775, 0.7298], ["O", 0.7656, 0.428, 0.9528], ["O", 0.1634, 0.6012, 0.7411], ["B", 0.6331, 0.8871, 0.8592], ["O", 0.5233, 0.6688, 0.744], ["O", 0.9279, 0.8709, 0.5166], ["O", 0.664, 0.8088, 0.7384], ["B", 0.7428, 0.4898, 0.7744], ["B", 0.5525, 0.7818, 0.7411], ["B", 0.8502, 0.4404, 0.4734], ["O", 0.4018, 0.6941, 0.933], ["B", 0.308, 0.928, 0.5419], ["O", 0.5539, 0.2869, 0.7821], ["O", 0.7855, 0.5263, 0.74], ["B", 0.9541, 0.4165, 0.6243], ["B", 0.4675, 0.6484, 0.4905], ["O", 0.1957, 0.8932, 0.5413], ["B", 0.3671, 0.8003, 0.9428], ["O", 0.8695, 0.9042, 0.9789], ["B", 0.5726, 0.632, 0.5533], ["B", 0.4593, 0.1395, 0.6376], ["O", 0.9072, 0.4417, 0.9035], ["B", 0.8785, 0.6424, 0.4889], ["O", 0.9596, 0.8669, 0.8093], ["O", 0.489, 0.1126, 0.6008], ["B", 0.3446, 0.6429, 0.9022], ["B", 0.7605, 0.0995, 0.7573], ["O", 0.2864, 0.9254, 0.7591], ["O", 0.5406, 0.2063, 0.9193], ["O", 0.7892, 0.7004, 0.4767], ["O", 0.5526, 0.9686, 0.4671], ["B", 0.2889, 0.1601, 0.6803], ["O", 0.9667, 0.6696, 0.8034], ["B", 0.448, 0.3838, 0.8782], ["B", 0.6701, 0.2812, 0.7817], ["O", 0.7584, 0.8265, 0.5999], ["O", 0.6717, 0.0508, 0.9232], ["O", 0.9114, 0.7538, 0.8633], ["B", 0.4721, 0.2056, 0.787], ["B", 0.1168, 0.4144, 0.5792], ["O", 0.7837, 0.4419, 0.5061], ["O", 0.0418, 0.7804, 0.5641], ["O", 0.3486, 0.9942, 0.571], ["O", 0.3871, 0.3744, 0.4458], ["B", 0.1841, 0.894, 0.775], ["B", 0.1507, 0.8185, 0.5672], ["O", 0.3986, 0.4175, 0.9118], ["O", 0.0521, 0.0972, 0.9115], ["O", 0.2204, 0.776, 0.5948], ["B", 0.4287, 0.0778, 0.5691], ["O", 0.1462, 0.7844, 0.7713], ["O", 0.1408, 0.9538, 0.6658], ["O", 0.1279, 0.6339, 0.445], ["O", 0.9295, 0.5292, 0.6195], ["B", 0.2028, 0.7061, 0.7488], ["O", 0.4966, 0.0983, 0.7995], ["O", 0.6186, 0.9023, 0.9634], ["O", 0.744, 0.3823, 0.5704], ["O", 0.3772, 0.8938, 0.513], ["O", 0.9145, 0.5404, 0.4681], ["B", 0.3542, 0.8404, 0.7441], ["B", 0.1008, 0.8458, 0.672], ["O", 0.2347, 0.6095, 0.9101], ["O", 0.7107, 0.9947, 0.7593], ["O", 0.8763, 0.3502, 0.6435], ["B", 0.2928, 0.228, 0.748], ["O", 0.051, 0.3737, 0.6089], ["O", 0.0078, 0.8252, 0.6938], ["O", 0.844, 0.578, 0.6781], ["O", 0.5859, 0.41, 0.6097], ["B", 0.9701, 0.7752, 0.533], ["O", 0.9933, 0.2495, 0.7274], ["O", 0.3963, 0.6289, 0.8679], ["B", 0.3715, 0.8384, 0.4791], ["B", 0.8347, 0.0777, 0.5961], ["O", 0.5738, 0.9351, 0.8293], ["O", 0.5003, 0.0807, 0.8681], ["O", 0.7575, 0.6293, 0.6176], ["O", 0.2676, 0.4708, 0.9591], ["O", 0.1798, 0.2454, 0.753], ["B", 0.7093, 0.0949, 0.5331], ["O", 0.8626, 0.3571, 0.4484], ["B", 0.6451, 0.4411, 0.5772], ["O", 0.9445, 0.6685, 0.52], ["O", 0.1633, 0.9537, 0.8813], ["O", 0.614, 0.6543, 0.9775], ["O", 0.9498, 0.3393, 0.9585], ["B", 0.4951, 0.1859, 0.8834], ["O", 0.4479, 0.1306, 0.5349], ["B", 0.0936, 0.3023, 0.7352], ["B", 0.8171, 0.8846, 0.6273], ["O", 0.3823, 0.721, 0.4751], ["O", 0.959, 0.0581, 0.4978], ["O", 0.4441, 0.2739, 0.865], ["O", 0.6172, 0.1549, 0.9791], ["O", 0.6401, 0.1895, 0.5324], ["B", 0.5372, 0.4086, 0.6924], ["O", 0.6507, 0.6014, 0.6955], ["B", 0.3628, 0.4026, 0.9486], ["O", 0.0426, 0.4935, 0.7845], ["O", 0.6268, 0.3356, 0.6902], ["O", 0.5002, 0.2879, 0.4961], ["B", 0.8237, 0.8173, 0.8776], ["B", 0.4974, 0.5777, 0.8583], ["O", 0.861, 0.9894, 0.6202], ["O", 0.6522, 0.1231, 0.4428], ["B", 0.7113, 0.7204, 0.5996], ["B", 0.2247, 0.9383, 0.9137], ["B", 0.0302, 0.1348, 0.4812], ["B", 0.5221, 0.039, 0.8314], ["B", 0.8423, 0.5818, 0.6389], ["O", 0.3069, 0.7382, 0.7341], ["O", 0.5905, 0.8807, 0.896], ["O", 0.1254, 0.9734, 0.7958], ["O", 0.0536, 0.2362, 0.498], ["O", 0.733, 0.3772, 0.7816], ["B", 0.9455, 0.1487, 0.7177], ["O", 0.3001, 0.8536, 0.9157], ["O", 0.8389, 0.1227, 0.7297], ["B", 0.83, 0.2492, 0.6326], ["B", 0.1148, 0.0921, 0.9448], ["O", 0.7201, 0.569, 0.802], ["B", 0.0728, 0.029, 0.88], ["O", 0.1608, 0.7532, 0.6599], ["O", 0.007, 0.0268, 0.8482], ["B", 0.4812, 0.4396, 0.6243], ["O", 0.204, 0.4868, 0.5849], ["O", 0.3621, 0.2327, 0.7789], ["O", 0.2068, 0.0101, 0.9453], ["B", 0.8956, 0.8511, 0.6954], ["B", 0.944, 0.7617, 0.8253], ["O", 0.7587, 0.5395, 0.8695], ["O", 0.5201, 0.5713, 0.4686], ["B", 0.2117, 0.5711, 0.9464], ["O", 0.941, 0.5001, 0.8413], ["B", 0.2917, 0.527, 0.6064], ["B", 0.1024, 0.0568, 0.6796], ["B", 0.8678, 0.4956, 0.8719], ["O", 0.4935, 0.6711, 0.5279], ["B", 0.8701, 0.4033, 0.9395], ["B", 0.759, 0.5694, 0.7047], ["O", 0.312, 0.2219, 0.4798], ["B", 0.1025, 0.5072, 0.751], ["O", 0.739, 0.8452, 0.8518], ["O", 0.4616, 0.425, 0.6627], ["O", 0.3961, 0.4768, 0.6011], ["O", 0.1733, 0.1472, 0.6802], ["B", 0.2175, 0.7155, 0.6283], ["B", 0.6311, 0.9387, 0.9268], ["B", 0.0169, 0.3074, 0.5269], ["O", 0.1072, 0.4155, 0.7269], ["O", 0.4041, 0.3378, 0.9767], ["O", 0.4678, 0.8614, 0.7406], ["O", 0.3969, 0.8473, 0.9772], ["O", 0.906, 0.3137, 0.5377], ["O", 0.7717, 0.0633, 0.564], ["B", 0.6333, 0.243, 0.6658], ["O", 0.0837, 0.1098, 0.4465], ["O", 0.8287, 0.8392, 0.6632], ["B", 0.9823, 0.5564, 0.8105], ["O", 0.0984, 0.3759, 0.5424], ["B", 0.6407, 0.0423, 0.4699], ["B", 0.9277, 0.9487, 0.4882], ["O", 0.5925, 0.6349, 0.849], ["O", 0.7234, 0.1784, 0.783], ["O", 0.3405, 0.203, 0.7124]]}, "definitions": "The barrier for holes is the channel's valence edge less the insulator's, and that for electrons is the insulator's conduction edge less the channel's. By our own rule, the glass's valence edge passes over one filled level for every 20 anions, which in oxides usually puts it 0.2 to 0.7 eV under the highest, and with nitrogen can put it further. Its conduction edge passes over up to as many empty levels that are spread over fewer than ten atoms.", "run_times": ["r²SCAN and HSE06 on the channel's crystal in our DFT code (8 atoms): 279 s on 16 vCPUs (AMD EPYC).", "melt, quench and vibrations of the glass with PET-MAD, 6 runs (130 atoms): 1,594 to 1,760 s each on 4 vCPUs (Intel Xeon).", "r²SCAN relaxation of the glass in our DFT code, 6 runs (130 atoms): 505 to 1,236 s each on 16 vCPUs (AMD EPYC, Intel Xeon).", "levels of the glass in our DFT code, once with HSE06 and twice with dielectric-dependent PBE0, 6 runs (130 atoms): 222 to 370 s each on 16 vCPUs (AMD EPYC, Intel Xeon).", "melt and quench of the insulator on the channel with PET-MAD, 10 runs (280 atoms): 721 to 2,027 s each on 16 vCPUs (AMD EPYC, Intel Xeon).", "r²SCAN relaxation of the stack in our DFT code, 10 runs (280 atoms): 276 to 573 s each on 16 vCPUs (AMD EPYC, Intel Xeon)."]}